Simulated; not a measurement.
{"formula": "Ag3Zn2Ga6", "space_group": "R-3m", "property": "relaxed structure and formation energy", "method": {"name": "r²SCAN", "program": "dft", "known_error": "On alloys and other crystals with few anions or none in our tests, it missed measured formation enthalpies by 0.05 eV per atom and volumes by 1.5% on average. Its competing phases and elements may have used any of our builds. Put on one zero, their energies agreed within 0.13 meV per atom in nine of ten, but about one magnetic run in fifty ended in another state."}, "notes": ["A learned potential took the relaxation's first steps, and DFT finished it. No distortion of lower symmetry was looked for, except any that an order of spins or orbitals brings, so the crystal may be unstable against one.", "The hull is built from a list of measured and predicted phases of these elements, in the same method. Most of those were relaxed by a learned potential and then loosely by DFT, which in a few left the potential's cell as it was.", "In our tests the cohesive energies of 22 transition metals missed by 0.4 eV per atom on average, and a compound carries its elements' errors in proportion.", "The states at the Fermi level are averaged over about 0.1 eV.", "A label such as Ag1 counts that element's sites, in the structure's order.", "The formation energy is relative to fcc Ag, hcp Zn and α-Ga.", "Our list of phases has no other structure of this formula, so none was compared."], "values": {"formation_energy_eV_per_atom": 0.068, "energy_above_hull_meV_per_atom": 90, "cohesive_energy_eV_per_atom": 2.53, "band_gap_eV": 0.0, "states_at_fermi_level_per_eV_per_atom": 0.3, "unenhanced_sommerfeld_coefficient_mJ_per_K2_per_mol_of_atoms": 0.71, "density_g_per_cm3": 7.84, "volume_Å3_per_atom": 16.79, "magnetic_order": "none", "dimensions_of_bonding": 3, "is_polar": false, "nearest_neighbours_Å": {"Zn–Ga": 2.66, "Ag–Ga": 2.78}, "neighbours": {"Ag1": "6 Ga at 2.81 Å and 6 Ag at 3.03 Å [cuboctahedron]", "Ag2": "6 Ga (3 at 2.78 and 3 at 2.81 Å) and 6 Ag at 3.03 Å [cuboctahedron]", "Zn": "6 Ga (3 at 2.66 and 3 at 2.68 Å) and 6 Zn at 3.03 Å [cuboctahedron]", "Ga1": "3 Zn at 2.68 Å, 3 Ag at 2.78 Å and 6 Ga at 3.03 Å [cuboctahedron]", "Ga2": "3 Zn at 2.66 Å and 9 Ga (3 at 2.71 and 6 at 3.03 Å) [cuboctahedron]", "Ga3": "6 Ag at 2.81 Å and 6 Ga at 3.03 Å [cuboctahedron]"}, "lowest_mixture_of_other_formulas": [{"formula": "Ga", "share_of_atoms": 0.508}, {"formula": "Ag6Zn7", "space_group": "R-3m", "share_of_atoms": 0.269, "formation_energy_eV_per_atom": -0.052, "structure_is_from": "Alexandria"}, {"formula": "Ag4ZnGa", "space_group": "Pnma", "share_of_atoms": 0.223, "formation_energy_eV_per_atom": -0.036, "structure_is_from": "Alexandria"}], "energy_above_that_mixture_meV_per_atom": 90}, "structure": {"cell": {"a": 3.028, "c": 69.784}, "sites": [["Ag", "3a", 0, 0, 0], ["Ag", "6c", 0, 0, 0.2704], ["Zn", "6c", 0, 0, 0.4564], ["Ga", "6c", 0, 0, 0.0939], ["Ga", "6c", 0, 0, 0.1815], ["Ga", "6c", 0, 0, 0.3648]], "relaxed_in": "r²SCAN", "before_relaxation": {"source": "a calculated one from the Alexandria database", "space_group": "R-3m", "cell": {"a": 3.041, "c": 71.942}, "sites": [["Ag", "3a", 0, 0, 0], ["Ag", "6c", 0, 0, 0.2714], ["Zn", "6c", 0, 0, 0.4561], ["Ga", "6c", 0, 0, 0.0928], ["Ga", "6c", 0, 0, 0.1815], ["Ga", "6c", 0, 0, 0.3643]]}}, "notes_on_the_results": {"notes": ["No lower state came from starting with parallel spins."]}, "run_times": {"relaxation_and_ground_state": ["The learned potential PET-MAD, first guess at the structure, which DFT may not use (11 atoms): 13 s on 4 vCPUs (AMD EPYC).", "r²SCAN single point, 5 runs (11 atoms): from 8 s (64 k-points, spin-polarised) to 17 s (512 k-points) on 4 vCPUs (AMD EPYC), summing to 63 s.", "r²SCAN relaxation, 2 runs (11 atoms): 13 s (512 k-points, 5 steps) and 17 s (256 k-points, 11 steps) on 16 vCPUs (AMD EPYC).", "r²SCAN single point with band energies (11 atoms, 361 k-points, bands at 138 k-points): 13 s on 16 vCPUs (AMD EPYC).", "Together these used 17 vCPU-minutes."]}}